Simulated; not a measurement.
{"series": "CH3CN*, on the clean faces of conductors", "what_changes": "the face", "about": "These values are gathered from the members' own records, and the series may have further members that aren't given here. A pair of members is compared in the methods that have both. The methods disagree on it if two put it in opposite orders, each by more than any stated margin, and it's otherwise too close to tell if one is within that margin. Signs are counted likewise. A percentage is null where the mean size is within the margin. Agreement between methods doesn't show that they're right.", "quantities": [{"quantity": "the energy of CH3CN(g) → CH3CN*, in eV", "methods_and_checks": ["Plane-wave PAW DFT. rev-vdW-DF2 made the structures and vibrations, from starts that learned potentials proposed, and r²SCAN+rVV10, optB88-vdW and RPBE are single points on those structures. optB88-vdW is close kin to rev-vdW-DF2, so their agreement shows little, and RPBE has no dispersion, so it binds large fragments too weakly. A star marks what is adsorbed. Each fragment is alone in its cell on a clean face, where a film that grows is crowded and rough. Energies are electronic, with no zero-point energy unless they say so. Against 9 binding energies of H, O and small molecules on Ru, Rh and Ir, derived from measurements, the mean absolute error was 0.33 eV (29% of the mean size) in rev-vdW-DF2, 0.49 (43%) in r²SCAN+rVV10, 0.33 (29%) in optB88-vdW and 0.29 (25%) in RPBE. In rev-vdW-DF2, all of them were too strong. RPBE's error is mostly that of NH₃ and two alkanes, which it binds too weakly or not at all. In rev-vdW-DF2, 7 differences between them of over 0.2 eV (0.61 on average) were 25% off, and 100% had the right sign. So rev-vdW-DF2 missed our pass mark (0.2 eV and 25%, with differences under 50% off and 85% right in sign). Trends between faces are barely tested. No measured case had a halogen, a precursor or a large ligand, or was on Mo or a compound."], "members": [{"member": "Co(0001)", "rev-vdW-DF2": -1.78, "r²SCAN+rVV10": -1.96, "optB88-vdW": -1.65, "RPBE": -0.71}, {"member": "CoAl(110)", "rev-vdW-DF2": -2.17, "r²SCAN+rVV10": -2.52, "optB88-vdW": -2.06, "RPBE": -1.17}, {"member": "CoSi(100)", "rev-vdW-DF2": -1.31, "r²SCAN+rVV10": -1.52, "optB88-vdW": -1.27, "RPBE": -0.58}, {"member": "CoSi₂(111)", "rev-vdW-DF2": -1.25, "r²SCAN+rVV10": -1.5, "optB88-vdW": -1.18, "RPBE": -0.4}, {"member": "Cu(111)", "rev-vdW-DF2": -0.48, "r²SCAN+rVV10": -0.65, "optB88-vdW": -0.5, "RPBE": 0.08}, {"member": "Ir(111)", "rev-vdW-DF2": -1.35, "r²SCAN+rVV10": -1.6, "optB88-vdW": -1.23, "RPBE": -0.39}, {"member": "Mo(110)", "rev-vdW-DF2": -3.22, "r²SCAN+rVV10": -3.49, "optB88-vdW": -3.1, "RPBE": -2.25}, {"member": "Ni(111)", "rev-vdW-DF2": -1.59, "r²SCAN+rVV10": -1.79, "optB88-vdW": -1.47, "RPBE": -0.54}, {"member": "NiAl(110)", "rev-vdW-DF2": -1.11, "r²SCAN+rVV10": -1.38, "optB88-vdW": -1.07, "RPBE": -0.13}, {"member": "NiSi(010)", "rev-vdW-DF2": -1.73, "r²SCAN+rVV10": -2.02, "optB88-vdW": -1.73, "RPBE": -0.99}, {"member": "NiSi(111)", "rev-vdW-DF2": -1.89, "r²SCAN+rVV10": -2.13, "optB88-vdW": -1.83, "RPBE": -0.87}, {"member": "TiN(100)", "rev-vdW-DF2": -0.68, "r²SCAN+rVV10": -0.75, "optB88-vdW": -0.73, "RPBE": -0.19}], "agreement": {"margin": 0.05, "all methods but RPBE": {"on_each_member's_sign": {"agree": 12, "disagree": 0}, "on_each_pair's_order": {"agree": 62, "disagree": 0, "too_close_to_tell": 4}}, "all methods": {"on_each_member's_sign": {"agree": 11, "disagree": 1}, "on_each_pair's_order": {"agree": 59, "disagree": 3, "too_close_to_tell": 4}}, "r²SCAN+rVV10 against rev-vdW-DF2": {"on_each_member's_sign": {"agree": 12, "disagree": 0}, "on_each_pair's_order": {"agree": 63, "disagree": 0, "too_close_to_tell": 3}, "mean_difference": -0.229, "mean_absolute_difference_as_percent_of_the_mean_size": 14.8, "mean_absolute_difference_in_changes_between_members_as_percent_of_their_mean_size": 9.9}, "optB88-vdW against rev-vdW-DF2": {"on_each_member's_sign": {"agree": 12, "disagree": 0}, "on_each_pair's_order": {"agree": 63, "disagree": 0, "too_close_to_tell": 3}, "mean_difference": 0.0617, "mean_absolute_difference_as_percent_of_the_mean_size": 4.7, "mean_absolute_difference_in_changes_between_members_as_percent_of_their_mean_size": 8.8}, "RPBE against rev-vdW-DF2": {"on_each_member's_sign": {"agree": 11, "disagree": 1}, "on_each_pair's_order": {"agree": 60, "disagree": 2, "too_close_to_tell": 4}, "mean_difference": 0.868, "mean_absolute_difference_as_percent_of_the_mean_size": 56.1, "mean_absolute_difference_in_changes_between_members_as_percent_of_their_mean_size": 27.3}}}]}